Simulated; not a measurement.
{"formula": "CaAu5In", "space_group": "I-4m2", "property": "electric field gradients and quadrupole couplings", "method": {"name": "r²SCAN", "program": "dft", "known_error": "These runs use's own PAW data, which differ from the ground state's."}, "notes": ["The gradients are for atoms at rest. Vzz is the tensor's principal value of largest size. A coupling is the size of eQVzz/h, for the isotope's tabulated quadrupole moment Q (Stone, IAEA, INDC(NDS)-0833, 2021). A site's number counts its element's sites in the structure's order.", "Spin–orbit coupling is left out, which can move the gradients at and beside Au and In. In our tests it moved some heavy elements' by next to nothing, and Bi's in Bi₂Se₃ by over half."], "caution": "Some of these results are doubtful; see the notes after them.", "values": {"sites": {"Ca": {"Vzz_1e21_V_per_m2": -0.01}, "Au1": {"Vzz_1e21_V_per_m2": 3.13, "asymmetry": 0.0, "Vzz_axis": "along c (towards a neighbouring In)", "isotope": "197Au", "quadrupole_coupling_size_MHz": 41.4, "highest_NQR_line_MHz": 20.7}, "Au2": {"Vzz_1e21_V_per_m2": 11.4, "asymmetry": 0.93, "Vzz_axis": "at right angles to c (towards a neighbouring Ca)", "isotope": "197Au", "quadrupole_coupling_size_MHz": 151, "highest_NQR_line_MHz": 85.8}, "In": {"Vzz_1e21_V_per_m2": -6.55, "asymmetry": 0.0, "isotope": "115In", "quadrupole_coupling_size_MHz": 122, "highest_NQR_line_MHz": 20.4}}}, "structure": {"cell": {"a": 7.181, "c": 5.445}, "sites": [["Ca", "2a", 0, 0, 0], ["Au", "2c", 0, 0.5, 0.25], ["Au", "8g", 0.3044, 0.3044, 0], ["In", "2d", 0, 0.5, 0.75]], "relaxed_in": "r²SCAN", "starting_structure": "a calculated one, made by putting other elements into a structure from the Materials Project or the Crystallography Open Database and relaxing it with the learned potential PET-OMat"}, "ground_state": {"method": "r²SCAN", "program": "dft", "energy_above_hull_meV_per_atom": 0, "magnetic_order": "none"}, "notes_on_the_results": {"notes": ["By Löwdin's projections in the DFT code, Au1's d orbitals hold 9.73 electrons, and dxy + dx²−y² − (dxz + dyz)/2 − dz² is +0.07, with z along the axis of Vzz; Au2's d orbitals hold 9.73 electrons, and dxy + dx²−y² − (dxz + dyz)/2 − dz² is −0.02, with z along the axis of Vzz. These counts move charge from anions to cations, so they compare only between sites with like neighbours, and to about 0.03 electron. A positive imbalance makes Vzz more positive, but uneven p orbitals, which aren't counted, often outweigh it.", "The gradient at Au1 and Au2 is less sure than the known error says. Those of linear gold(I) were 11 to 38% too small, and those of square-planar gold(III) up to 1.9 mm/s off, most of all where the measured one is near zero.", "At Ca and In, a coarser mesh of k-points may change the gradient by up to a quarter, or by 0.04 × 10²¹ V/m² where it is small.", "At Ca the asymmetry comes out as 0.00, and 43Ca's coupling and highest NQR line as 0.0099 and 0.0021 MHz. Only Vzz is given as a value, and it shows only that the gradient is near zero, since in a metal so small a one may be mostly the k-mesh's noise.", "Where the asymmetry is near 1, Vzz's sign and axis say little."]}, "run_times": {"this_property": ["r²SCAN single point with electric field gradients (7 atoms, 2,916 k-points): 74 s on 4 vCPUs (Intel Xeon).", "r²SCAN single point with electric field gradients on a coarser k-mesh as a check (7 atoms, 1,372 k-points): 54 s on 4 vCPUs (Intel Xeon).", "r²SCAN single point (7 atoms, 9×9×9 k-mesh): 25 s on 4 vCPUs (AMD EPYC).", "Together these used 10 vCPU-minutes."]}}